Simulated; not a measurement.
{"formula": "Ba2HfS4", "space_group": "P2_1/m", "property": "relaxed structure and formation energy", "method": {"name": "r²SCAN+rVV10", "program": "dft"}, "notes": ["A learned potential took the relaxation's first steps, and DFT finished it. No distortion of lower symmetry was looked for, except any that an order of spins or orbitals brings, so the crystal may be unstable against one.", "The values with spin–orbit coupling rest on a further run, with no atom moved. All the others leave it out.", "The hull is built from a list of measured and predicted phases of these elements, in the same method. Most of those were relaxed by a learned potential and then loosely by DFT, which in a few left the potential's cell as it was.", "In our tests the cohesive energies of 22 transition metals missed by 0.4 eV per atom on average, and a compound carries its elements' errors in proportion.", "A label such as Ba1 counts that element's sites, in the structure's order.", "The formation energy is relative to bcc Ba, hcp Hf and orthorhombic S₈.", "The gap in r²SCAN+rVV10 is typically 20 to 30% too narrow, by our tests."], "structure": {"cell": {"a": 7.15, "b": 6.942, "c": 8.874, "beta": 109.12}, "sites": [["Ba", "2e", 0.2082, 0.25, 0.0475], ["Ba", "2e", 0.2801, 0.25, 0.5693], ["Hf", "2e", 0.7716, 0.25, 0.2027], ["S", "2e", 0.5702, 0.25, 0.3689], ["S", "2e", 0.5964, 0.25, 0.9249], ["S", "4f", 0.0016, 0.008, 0.7342]], "relaxed_in": "r²SCAN+rVV10", "before_relaxation": {"source": "a calculated one from the Alexandria database", "space_group": "P2_1/m", "cell": {"a": 7.302, "b": 7.095, "c": 8.909, "beta": 108.69}, "sites": [["Ba", "2e", 0.2085, 0.25, 0.048], ["Ba", "2e", 0.2742, 0.25, 0.5676], ["Hf", "2e", 0.7649, 0.25, 0.2], ["S", "2e", 0.5657, 0.25, 0.3665], ["S", "2e", 0.5877, 0.25, 0.9248], ["S", "4f", 0.0115, 0.0047, 0.7381]]}}, "values": {"formation_energy_eV_per_atom": -2.161, "energy_above_hull_meV_per_atom": 100, "cohesive_energy_eV_per_atom": 5.51, "band_gap_eV": 2.86, "gap_is_direct": true, "least_direct_gap_eV": 2.86, "density_g_per_cm3": 4.64, "volume_Å3_per_atom": 29.72, "magnetic_order": "none", "formation_energy_with_spin_orbit_eV_per_atom": -2.161, "band_gap_with_spin_orbit_eV": 2.86, "least_direct_gap_with_spin_orbit_eV": 2.86, "dimensions_of_bonding": 3, "is_polar": false, "nearest_neighbours_Å": {"Hf–S": 2.36, "Ba–S": 3.14}, "neighbours": {"Ba1": "8 S at 3.16 to 3.72 Å [1 more S at 4.15 Å]", "Ba2": "8 S at 3.14 to 3.62 Å", "Hf": "4 S (2 at 2.36, 1 at 2.37 and 1 at 2.38 Å) [HfS₄ tetrahedron, angles 99 to 115°]", "S1": "1 Hf at 2.38 Å and 4 Ba (1 at 3.14, 1 at 3.16 and 2 at 3.62 Å)", "S2": "1 Hf at 2.37 Å and 4 Ba (1 at 3.22, 1 at 3.30 and 2 at 3.72 Å)", "S3": "1 Hf at 2.36 Å and 4 Ba at 3.17 to 3.33 Å"}, "shortest_distances_of_other_pairs_Å": {"Ba–Hf": 3.8}, "lowest_mixture_of_other_formulas": [{"formula": "Ba4HfS6", "space_group": "R-3c", "share_of_atoms": 0.524, "formation_energy_eV_per_atom": -2.35, "structure_is_by_analogy": true}, {"formula": "BaHfS3", "space_group": "Pnma", "share_of_atoms": 0.476, "formation_energy_eV_per_atom": -2.164, "structure_is_from": "the Materials Project"}], "energy_above_that_mixture_meV_per_atom": 100}, "notes_on_the_results": {"notes": ["Through its 8 S, Ba1 shares faces with 2 Ba, edges with 6 Ba and 4 Hf, and corners with 6 Ba. Through its 8 S, Ba2 shares faces with 2 Ba, edges with 6 Ba and 3 Hf, and corners with 6 Ba and 2 Hf. Through its 4 S, Hf shares edges with 7 Ba, and corners with 2 Ba.", "Another structure of this formula, one from the Materials Project in space group I4/mmm, lies 98 meV per atom below the crystal. That structure has a formation energy of −2.260 eV per atom and 27.2 Å³ per atom, and is listed with 7 atoms in its primitive cell. On its own mesh of k-points, that structure's gap is 1.2 eV in r²SCAN+rVV10. The Materials Project or the COD lists a sample in that space group.", "No moments survive from a start with parallel spins.", "The band gap is direct, at the zone-boundary point k = (0.5, 0, 0). Here k is in the reciprocal axes of the conventional cell."], "on_the_method": {"known_error": "On compounds with a large volume per atom in our tests, it missed measured formation enthalpies by 0.06 eV per atom and volumes by 1.7% on average. Its competing phases and elements may have used any of our builds. Put on one zero, their energies agreed within 0.13 meV per atom in nine of ten, but about one magnetic run in fifty ended in another state."}}, "run_times": {"relaxation_and_ground_state": ["The learned potential PET-MAD, first guess at the structure, which DFT may not use (14 atoms): 19 s on 4 vCPUs (AMD EPYC).", "r²SCAN+rVV10 single point, 2 runs (14 atoms): 9 s (16 k-points) and 15 s (24 k-points, spin-polarised) on 4 vCPUs (AMD EPYC).", "r²SCAN+rVV10 single point (14 atoms, 96 k-points): 9 s on 16 vCPUs (AMD EPYC).", "r²SCAN+rVV10 relaxation (14 atoms, 24 k-points, 5 steps): 11 s on 16 vCPUs (AMD EPYC).", "r²SCAN+rVV10 single point with band energies, 2 runs (14 atoms, 24 k-points): 8 s (bands at 18 k-points) and 11 s (bands at 77 k-points) on 16 vCPUs (AMD EPYC).", "r²SCAN+rVV10+SOC single point with band energies (14 atoms, 16 k-points, bands at 13 k-points): 15 s on 16 vCPUs (AMD EPYC).", "Together these used 17 vCPU-minutes."]}}